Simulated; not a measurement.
{"formula": "Sr5Ca7", "space_group": "Pmm2", "property": "relaxed structure and formation energy", "method": {"name": "r²SCAN", "program": "dft", "known_error": "On alloys and other crystals with few anions or none in our tests, it missed measured formation enthalpies by 0.05 eV per atom and volumes by 1.5% on average. Its competing phases and elements may have used any of our builds. Put on one zero, their energies agreed within 0.13 meV per atom in nine of ten, but about one magnetic run in fifty ended in another state."}, "notes": ["A learned potential took the relaxation's first steps, and DFT finished it. No distortion of lower symmetry was looked for, except any that an order of spins or orbitals brings, so the crystal may be unstable against one.", "The states at the Fermi level are averaged over about 0.1 eV.", "A label such as Sr1 counts that element's sites, in the structure's order."], "values": {"formation_energy_eV_per_atom": null, "cohesive_energy_eV_per_atom": 1.97, "band_gap_eV": 0.0, "states_at_fermi_level_per_eV_per_atom": 0.39, "unenhanced_sommerfeld_coefficient_mJ_per_K2_per_mol_of_atoms": 0.92, "density_g_per_cm3": 2.04, "volume_Å3_per_atom": 48.64, "magnetic_order": "ferrimagnetic", "kind_of_order_is_decided_in_this_method": true, "net_moment_μB_per_formula_unit": 0.02, "dimensions_of_bonding": 3, "is_polar": true, "nearest_neighbours_Å": {"Ca–Ca": 3.92, "Sr–Ca": 4.0, "Sr–Sr": 4.04}, "neighbours": {"Sr1": "6 Ca (4 at 4.00 and 2 at 4.15 Å) and 6 Sr (2 at 4.12 and 4 at 4.19 Å) [cuboctahedron]", "Sr2": "5 Sr (1 at 4.04, 2 at 4.12 and 2 at 4.15 Å) and 7 Ca at 4.04 to 4.23 Å [cuboctahedron]", "Sr3": "5 Ca (1 at 4.09, 2 at 4.15 and 2 at 4.22 Å) and 7 Sr (2 at 4.12, 3 at 4.15 and 2 at 4.19 Å) [cuboctahedron]", "Ca1 and Ca3": "6 Ca at 4.00 to 4.12 Å and 6 Sr at 4.09 to 4.23 Å [cuboctahedron]", "Ca2": "8 Ca (4 at 3.92, 2 at 4.08 and 2 at 4.12 Å) and 4 Sr at 4.11 Å [cuboctahedron]", "Ca4": "9 Ca at 3.92 to 4.12 Å and 3 Sr at 4.15 Å [cuboctahedron]", "Ca5": "4 Sr (2 at 4.00 and 2 at 4.04 Å) and 8 Ca at 4.00 to 4.18 Å [cuboctahedron]"}, "energy_above_hull_meV_per_atom": null}, "structure": {"cell": {"a": 4.121, "b": 12.329, "c": 11.489}, "sites": [["Sr", "1a", 0, 0, 0], ["Sr", "2g", 0, 0.336, 0.4814], ["Sr", "2h", 0.5, 0.1682, 0.7383], ["Ca", "1a", 0, 0, 0.4737], ["Ca", "1d", 0.5, 0.5, 0.2265], ["Ca", "1d", 0.5, 0.5, 0.7505], ["Ca", "2g", 0, 0.3369, 0.9948], ["Ca", "2h", 0.5, 0.1695, 0.2368]], "relaxed_in": "r²SCAN", "before_relaxation": {"source": "a calculated one from the Alexandria database", "space_group": "Pmm2", "cell": {"a": 4.077, "b": 12.235, "c": 11.309}, "sites": [["Sr", "1a", 0, 0, 0], ["Sr", "2g", 0, 0.3374, 0.4799], ["Sr", "2h", 0.5, 0.168, 0.7359], ["Ca", "1a", 0, 0, 0.471], ["Ca", "1d", 0.5, 0.5, 0.2226], ["Ca", "1d", 0.5, 0.5, 0.7501], ["Ca", "2g", 0, 0.3366, 0.9923], ["Ca", "2h", 0.5, 0.1705, 0.2363]]}}, "notes_on_the_results": {"notes": ["The energy above the hull has no value, since the competing phases weren't searched for spins that no one atom holds, which could lower them too. Nor were the elements, so the formation energy, which such spins could change by much of its size, has no value either.", "The spin density's absolute value adds up to 6.00 μB per formula unit, and the moments within atomic spheres, without their signs, to 0.06. Before it's relaxed, this state lies 30 meV per atom below the one without spin. DFT often gives a metal weak moments that the real one lacks, so this one's may not be real."]}, "run_times": {"relaxation_and_ground_state": ["The learned potential PET-MAD, first guess at the structure, which DFT may not use (12 atoms): 10 s on 4 vCPUs (AMD EPYC).", "r²SCAN single point, 3 runs (12 atoms): from 24 s (90 k-points, light settings) to 2.0 min (20 k-points, spin-polarised) on 4 vCPUs (AMD EPYC), summing to 2.9 min.", "r²SCAN single point, 11 runs (spin-polarised, light settings): from 40 s to 78 s (both of those: 12 atoms, 72 k-points) on 16 vCPUs, summing to 10 min.", "r²SCAN relaxation, 2 runs (12 atoms, 5 steps): 35 s (84 k-points) and 38 s (162 k-points) on 16 vCPUs (AMD EPYC).", "r²SCAN single point, 19 runs: from 29 s (12 atoms, 32 k-points, light settings) to 22 min (12 atoms, 162 k-points, spin-polarised) on 4 vCPUs (Intel Xeon), summing to 1.8 h.", "r²SCAN relaxation, with its SCF unconverged (12 atoms, 162 k-points, spin-polarised, 1 step): 51 min on 4 vCPUs (Intel Xeon).", "r²SCAN relaxation (12 atoms, 162 k-points, spin-polarised, 4 steps): 24 min on 16 vCPUs (Intel Xeon).", "r²SCAN single point with band energies (12 atoms, 162 k-points, bands at 94 k-points, spin-polarised): 9.7 min on 4 vCPUs (Intel Xeon).", "Together these used 21 vCPU-hours."]}}